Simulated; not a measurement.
{"material": "amorphous Bi₅₅Zr₂₃Ta₂₂ oxide", "nominal_atomic_percent": {"Bi": 19.4, "O": 64.73, "Ta": 7.76, "Zr": 8.11}, "how_its_cells_were_made": "The learned potential PET-MAD-S 1.6 cooled 6 melts of about 101 atoms (starting temperature 3600 to 4500 K) at 79 to 99 K/ps, with its pressure corrected to DFT's, to 45% of their starting temperature, and then to 300 K in a few ps. VASP, in r²SCAN+rVV10 without spin, then relaxed each glass's atoms and volume at 0 K. Springs kept the hot anions from pairing. So fast a quench leaves more disorder than a real glass has, and the composition may really crystallise or unmix.", "cells": 6, "density": {"method": "The volume that VASP's r²SCAN+rVV10 gave after the learned potential's quench.", "known_error": "It was 4% from the measured density (root mean square) in 45 oxide glasses and dense films.", "g_per_cm3": 7.85}, "thermal_conductivity": {"method": "Calculated by the harmonic theory of Allen and Feldman, in r²SCAN+rVV10 without spin, by our plane-wave PAW DFT code. That relaxed each cell's atoms again at its volume, to 0.003 eV/Å, and found its force constants by perturbation theory, at 500 eV and Γ. They were interpolated to 4×4×4 wavevectors, with the long-ranged forces of the Born charges. A mode's diffusivity sums its couplings to the others by the heat flux, and we gave that sum's delta function a Gaussian's standard deviation of 0.89 to 0.95 meV, which is four spacings of the lower half of the modes. The modes have Bose–Einstein statistics, and the structure is frozen at every temperature. Anharmonicity, the long free paths of sound waves, any electrons' heat and a film's interfaces are left out.", "known_error": "It usually reads low, and it failed its check on films. For about 55 bulk oxide glasses at room temperature, it gave a median 0.8 of the measured value, and 0.65 to 1.1 for eight in ten. About a quarter of those were measured as diffusivities, which we multiplied by our own heat capacities. For 19 oxide and nitride films the median was 0.8 too, but that range was 0.5 to 1.6, and it predicted the changes between one laboratory's films no better than assuming none. In–Zn and In–Ga–Zn oxides read 0.45 to 0.75, and no oxide of Hf or Zr could be checked. Other temperatures are nearly unchecked, and the cold values can be much lower still, as Si₃N₄'s was at 100 K.", "numerical_tests": "In tests on three to fourteen oxide cells each, other k-points, a higher cutoff or HSE06 moved the value at 300 K by under 2%. Twice the atoms moved Al₂O₃'s by 2%, and SiO₂'s by −1 ± 8%. VASP's force constants, with our own sum, agreed within 3% in two cells.", "cautions": ["Some of these results are doubtful; see the notes after them."], "at_300_k_w_per_m_k": 0.599, "its_standard_error_over_the_cells": 0.01, "by_cell_at_300_k_w_per_m_k": {"1": 0.643, "2": 0.576, "3": 0.573, "4": 0.583, "5": 0.637, "6": 0.58}, "thermal_diffusivity_at_300_k_mm2_per_s": 0.277, "by_temperature_w_per_m_k": {"100 K": 0.308, "150 K": 0.418, "200 K": 0.5, "250 K": 0.558, "300 K": 0.599, "400 K": 0.649, "500 K": 0.677, "600 K": 0.693}, "notes_on_the_results": {"cautions": ["In cell 5, some interpolated modes away from Γ are imaginary, and are left out."]}}, "minimum_thermal_conductivity": {"method": "Cahill and Pohl's formula, for comparison, with the speeds of sound from Voigt's averages of VASP's r²SCAN+rVV10 elastic constants. For those a learned potential proposed how the ions follow a strain.", "known_error": "For about 75 oxides and nitrides, the value at 300 K was a median 1.0 times the measured one, and 0.7 to 1.6 for eight in ten. Such cells' Young's moduli average about a fifth under the measured ones, so the speeds are probably a tenth low.", "longitudinal_and_transverse_speeds_km_per_s": [3.4, 1.82], "at_300_k_w_per_m_k": 0.61, "at_high_temperature_w_per_m_k": 0.64}, "thermodynamics": {"method": "Our harmonic sums over the same r²SCAN+rVV10 modes of our DFT code, at constant volume.", "known_error": "They weren't checked against measurements. They leave out anharmonicity, expansion, the glass transition and the configurational entropy.", "heat_capacity_j_per_g_k": {"100 K": 0.136, "150 K": 0.188, "200 K": 0.227, "250 K": 0.255, "300 K": 0.275, "400 K": 0.301, "500 K": 0.315, "600 K": 0.323}, "vibrational_entropy_at_300_k_j_per_k_and_mole_of_atoms": 24.7, "zero_point_energy_mev_per_atom": 58.9}, "vibrations": {"method": "Our sums over the same harmonic r²SCAN+rVV10 modes and Allen–Feldman diffusivities of our DFT code, with the cells pooled. A participation ratio is 1 where all atoms share a mode's energy equally.", "known_error": "They weren't checked against measurements. In four cells of various glasses, VASP's wavenumbers agreed within about 5 cm⁻¹ (root mean square). So small a cell describes the lowest band poorly, and overstates a localised mode's participation ratio.", "columns": ["per cent of the modes", "their mean diffusivity in mm²/s", "per cent of the conductivity at 300 K", "their mean participation ratio at Γ", "per cent of the infrared intensity at Γ, by the Born charges of every cell"], "by_wavenumber_per_cm": {"0 to 50": [5.2, 0.454, 10.6, 0.2, 0.5], "50 to 100": [12.7, 0.278, 15.8, 0.23, 2.2], "100 to 150": [10.3, 0.244, 11.0, 0.32, 3.6], "150 to 200": [8.9, 0.234, 8.9, 0.36, 4.5], "200 to 250": [8.2, 0.269, 9.0, 0.34, 8.2], "250 to 300": [7.5, 0.286, 8.4, 0.35, 11.2], "300 to 350": [7.1, 0.293, 7.7, 0.32, 13.2], "350 to 400": [6.6, 0.288, 6.6, 0.3, 10.3], "400 to 450": [6.5, 0.263, 5.6, 0.26, 9.2], "450 to 500": [5.6, 0.257, 4.3, 0.24, 9.1], "500 to 550": [5.0, 0.263, 3.6, 0.22, 7.5], "550 to 600": [4.4, 0.276, 3.0, 0.22, 5.8], "600 to 650": [3.6, 0.284, 2.3, 0.21, 5.4], "650 to 700": [2.9, 0.29, 1.7, 0.18, 4.2], "700 to 750": [1.9, 0.283, 1.0, 0.15, 2.2], "750 to 800": [1.3, 0.136, 0.3, 0.11, 1.4], "800 to 850": [1.4, 0.045, 0.1, 0.06, 0.9], "850 to 900": [0.7, 0.018, 0.0, 0.05, 0.4], "900 to 950": [0.1, 0.007, 0.0, 0.03, 0.1]}}, "dielectric_response": {"method": "Perturbation theory in r²SCAN+rVV10 by our DFT code, on a shifted 2×2×2 mesh, with the ions' part from the harmonic modes at Γ. One soft mode can dominate that part in a cell, so these are medians over every cell.", "known_error": "These weren't themselves checked against measurements. In 356 oxide cells both constants were a median 2% above those of a method in VASP, whose static constant erred by about 25% against measured oxides. That one was 1.6 to 1.8 times too high for five of nine films with much La or Zr, and only 0.4 to 0.6 of the four highest measured constants, those of Nb₂O₅, SrTa₂O₆, LaLuO₃ and a bismuth borate.", "electronic_dielectric_constant": 4.89, "static_dielectric_constant": 27.9, "mean_born_charges_e": {"Bi": 4.18, "O": -2.61, "Ta": 5.94, "Zr": 5.22}}, "run_times": ["r²SCAN+rVV10 relaxation, perturbation theory with a field and Allen–Feldman sums in our DFT code, 6 runs (97 to 102 atoms): 585 to 850 s each on 16 vCPUs (AMD EPYC)."]}